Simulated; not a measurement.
{"formula": "K2PtBr6", "space_group": "Fm-3m", "property": "band gap", "method": {"name": "HSE06, without phonons or spin–orbit coupling, but for the values that name the coupling", "program": "dft", "known_error": "In our tests on nine compounds of Pd, Pt or Ir without moments, none an oxide, fluoride or chloride, HSE06 missed the measured gap by 0.3 eV on average, either way."}, "notes": ["The change that spin–orbit coupling makes to the gap is from HSE06 made self-consistent with it."], "values": {"band_gap_eV": 1.98, "gap_type": "indirect, but nearly direct", "valence_top_at": "Γ", "conduction_bottom_at": "X", "least_direct_gap_eV": 2.01, "least_direct_gap_at": "X", "band_gap_with_spin_orbit_eV": 1.94, "gap_type_with_spin_orbit": "indirect", "least_direct_gap_with_spin_orbit_eV": 2.04}, "structure": {"cell": {"a": 10.227}, "sites": [["K", "8c", 0.25, 0.25, 0.25], ["Pt", "4a", 0, 0, 0], ["Br", "24e", 0.2422, 0, 0]], "relaxed_in": "r²SCAN+rVV10", "starting_structure": "a measured one from the Crystallography Open Database"}, "ground_state": {"method": "r²SCAN+rVV10", "program": "dft", "energy_above_hull_meV_per_atom": 0, "band_gap_eV": 1.22, "band_gap_with_spin_orbit_eV": 1.17, "magnetic_order": "none"}, "run_times": {"this_property": ["HSE06 single point, 2 runs (9 atoms): 5 s (16 k-points) and 17 s (4×4×4 k-mesh) on 16 vCPUs (AMD EPYC).", "HSE06+SOC single point (9 atoms, 16 k-points): 26 s on 16 vCPUs (AMD EPYC).", "Together these used 13 vCPU-minutes."]}}